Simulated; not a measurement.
{"formula": "Rb3LiTc2O8", "space_group": "P-3m1", "property": "effective masses", "method": {"name": "r²SCAN without spin–orbit coupling or phonons, as the bare bands' conductivity masses, averaged over each edge's carriers at 300 K", "program": "The DFT code and BoltzTraP2 26.3.1"}, "notes": ["A carrier's mass is the harmonic mean over directions.", "The distance to the next band is the least at one k-point, among the states within 0.1 eV of the edge.", "The masses are averaged over magnetic domains.", "The moments are held in their order, which a real crystal may have lost at 300 K. Another order, even of nearly the same energy, can halve or double a heavy mass.", "Values are capped at 50 mₑ. A heavier mass is only rough, and the interpolation's noise can make it far too light.", "The remaining notes are on the crystal's structure and ground state.", "r²SCAN can choose the wrong magnetic order, or give one to a crystal that really has none."], "caution": "Some of these results are doubtful; see the notes after them.", "structure": {"cell": {"a": 5.965, "c": 7.815}, "sites": [["Rb", "1a", 0, 0, 0], ["Rb", "2d", "1/3", "2/3", 0.3412], ["Li", "1b", 0, 0, 0.5], ["Tc", "2d", "1/3", "2/3", 0.7689], ["O", "2d", "1/3", "2/3", 0.9919], ["O", "6i", 0.1739, 0.8261, 0.6837]], "relaxed_in": "r²SCAN", "starting_structure": "a calculated one from the Alexandria database"}, "values": {"electron_mass_mₑ": 24, "electron_masses_by_direction_mₑ": {"in the ab plane": 16, "along c": "over 50"}, "electron_density_of_states_mass_mₑ": 13, "effective_density_of_conduction_states_at_300_K_per_cm3": 1.2e+21, "distance_to_the_next_conduction_band_of_its_spin_eV": 0.0, "hole_mass_mₑ": 13, "hole_masses_by_direction_mₑ": {"in the ab plane": 8.5, "along c": "over 50"}, "hole_density_of_states_mass_mₑ": 9.6, "effective_density_of_valence_states_at_300_K_per_cm3": 7.4e+20, "distance_to_the_next_valence_band_of_its_spin_eV": 0.06}, "ground_state": {"method": "r²SCAN", "program": "dft", "energy_above_hull_meV_per_atom": 51, "magnetic_order": "antiferromagnetic", "kind_of_order_is_decided_in_this_method": false}, "notes_on_the_results": {"notes": ["Electrons: 16.1 mₑ in the ab plane and 770 along c, with a harmonic mean of 24.0. Their density-of-states mass, with all bands and valleys, is 13.2 mₑ. At the edge's own wavevector, the next band of its spin lies 0.12 eV higher. Among the states within 0.1 eV of the edge, that vertical distance falls to zero.", "Holes: 8.49 mₑ in the ab plane and 7200 along c, with a harmonic mean of 12.7. Their density-of-states mass, with all bands and valleys, is 9.57 mₑ. At the edge's own wavevector, the next band of its spin lies 0.08 eV lower. Among the states within 0.1 eV of the edge, that vertical distance falls to about 0.06 eV.", "The gap of these bands, 0.31 eV, is well under HSE06's, 1.73, but HSE06 can overstate the gaps of such compounds, so either may be the nearer.", "The real crystal may be a metal, without these band edges.", "The magnetic cell is twice as large as the crystal's primitive cell. That folds the bands, so the next band can be the same one, brought from another wavevector.", "The remaining notes are on the crystal's structure and ground state.", "The magnetic order is undecided, since the lowest states are too close to rank with confidence.", "A distortion to a lower symmetry strains the crystal by up to 1.2% and shifts atoms by up to 0.10 Å, which is averaged out in the structure that is given.", "Without a U, the gap in r²SCAN of a compound with moments on an open d shell can be several times too narrow."], "on_the_method": {"known_error": "We have no test on magnets or on bands as narrow as its electrons' and holes', whose masses depend strongly on the functional, and whose real carriers often hop as small polarons."}}, "run_times": {"this_property": ["r²SCAN single point with band energies, 5 runs (28 atoms, 98 k-points, spin-polarised): from 35 s (bands at 2 k-points) to 3.6 min (bands at 320 k-points) on 16 vCPUs (Intel Xeon), summing to 10 min.", "BoltzTraP2, band interpolation and Boltzmann transport (28 atoms, 12 bands, 123 irreducible k-points): 3 s on 4 vCPUs (Intel Xeon).", "Together these used 2.7 vCPU-hours."]}}